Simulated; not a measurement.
{"material": "amorphous SiO₂/largely crystalline HfO₂ with an oxide layer of 50% Dy and 50% Ti", "family": "dipole layers between amorphous silica and largely crystalline hafnia", "design": {"dopant": "Dy", "codopant": "Ti", "share": 50}, "added_cations_1e14_per_cm2": {"Dy": 3.63, "Ti": 3.63}, "method": "Learned potentials made this structure. NEP89 quenched the two films, and PET-MAD relaxed them, and then, with every mass set to 25 u, melted the middle of the stack at 5000 K, held it at 3200 K for 4.5 ps, cooled it to 1400 K in 9 ps and then to 100 K, and relaxed it. r²SCAN in our DFT code at 500 eV (PAW, Γ point, dipole correction) then relaxed it for up to 12 steps, towards 0.12 eV/Å. Atoms tagged 0 stayed where the potentials put them, and those tagged 2 moved as one body. The undoped stacks' and crystalline oxides' values were calculated beforehand in our DFT code, with the same PAW files. A threshold shift is the vacuum step of a blank, which is the same stack with a layer of HfO₂, less this stack's. The learned potential is poor for open 4f shells, so it melted Y in place of Dy, and only the DFT relaxation tells the two apart. There Dy is trivalent, with its 4f electrons held in the core, so their levels are left out of the gap.", "check_against_measurements": "This method missed its check: for six elements, differences between mean shifts were 0.32 V off, where 0.25 was allowed and predicting no change gives 0.44. That supports a large change's direction, and not its size. The other quantities are unchecked. Measured with Dy alone, in other stacks: about −0.25 V from a 1 nm cap, of which an unknown share reached the interface (Van Elshocht et al., Journal of Vacuum Science and Technology B 27, 209, 2009). Measured with Ti alone, in other stacks: about +0.25 V for 1 nm of its oxide (Maeng et al., Applied Physics Letters 96, 082905, 2010).", "limits": "There is no silicon channel, gate metal or fixed charge, and the layer was put at the interface by hand. The potentials have no explicit long-range electrostatics. PET-MAD's energies favour large dipoles more than r²SCAN's do, so it probably exaggerates differences between layers. The slab's free faces can set its gap. The melt's height is fixed by an assumed volume for each oxide, which the added thickness mostly repeats.", "note": "This is one small glass. Its step scatters from glass to glass by 0.6 to 1.2 V, depending on the layer, so only the mean of many is a prediction. A state's shares are as our DFT code divides it among the atoms, and another division would give other shares.", "caution": "Some of these results are doubtful; see the notes after them.", "zero_of_the_shifts": "The blank only adds HfO₂ to HfO₂, which should shift nothing, yet its vacuum step lies 0.26 ± 0.05 V from that of the stack with no layer, for an unknown cause. So the zero of these shifts is unsure by about that much, and those from the blank were mostly more negative than the measured ones. This layer's mean shift is negative from the blank and positive from the stack with no layer, so the calculation doesn't show which way it moves a threshold.", "threshold_shift_of_all_cells_V": {"mean": -0.219, "standard_error": 0.068, "cells": 127, "mean_from_the_stack_with_no_layer": 0.053}, "r2SCAN": {"vacuum_step_hafnia_less_silica_eV": -1.619, "slab_gap_eV": 2.828, "highest_filled_state_shares": {"Si": 0.02, "O": 0.95, "Hf": 0.01, "Dy": 0.02, "Ti": 0.01}, "lowest_empty_state_shares": {"Si": 0.0, "O": 0.2, "Hf": 0.03, "Dy": 0.01, "Ti": 0.77}, "threshold_shift_V": 0.246, "largest_force_left_eV_per_angstrom": 0.097, "dopants": {"Dy": {"effective_coordination_number": 5.25, "oxygen_bond_angstrom": 2.269, "share_of_its_oxygens_on_Si": 0.35, "share_of_its_oxygens_on_Hf": 0.6}, "Ti": {"effective_coordination_number": 4.61, "oxygen_bond_angstrom": 1.889, "share_of_its_oxygens_on_Si": 0.06, "share_of_its_oxygens_on_Hf": 0.75}}, "Si_O_Si_bridges": 44, "oxygens_on_one_Si": 8, "O_O_bonds": 0}, "structure_from_the_learned_potentials": {"cell_angstrom": [10.5, 10.5, 29.0], "elements": "Si Si Si O Si O Si O O O O Si Si Si Si O O Si O Si Si O O Si O Si O O Si O O Si O Si O Si Si O Si Si Si O O O O O O O O Si O O O O Si O O O O O O O O O O O O O O O O O O Hf Hf O O O O O O O O O Hf O O O O O O O O Hf O O O Hf O Hf O O Hf O Hf Hf Hf O O O Hf O O Hf Hf O O Hf O O Hf Hf O O O Hf Hf O O Hf Hf O Hf O O O O Hf Hf O O Hf O O Dy O Dy O O O O O Dy O Ti Dy Ti O O Ti O O O O Ti O", "tags": "1011110001110111010111011010011010000100011100000101010010010000010101112111121121112221222121112212112211222222221122221121211112112121121212211111111111111111111111", "positions_angstrom": [[2.974, 6.267, 11.422], [4.583, 10.281, 6.151], [5.75, 7.302, 11.31], [7.856, 1.643, 12.259], [7.878, 0.657, 10.993], [7.417, 3.617, 10.115], [7.96, 3.932, 8.537], [3.571, 0.845, 5.394], [2.392, 4.998, 7.656], [1.496, 10.101, 11.849], [5.933, 6.916, 9.732], [8.529, 8.072, 11.632], [2.43, 1.911, 5.91], [2.618, 0.714, 11.475], [5.972, 2.568, 10.095], [2.97, 0.739, 9.893], [4.439, 0.126, 7.754], [1.478, 3.563, 12.299], [9.932, 1.533, 7.41], [0.78, 5.115, 14.653], [0.892, 8.624, 11.615], [4.535, 6.389, 11.902], [4.771, 2.489, 8.932], [4.758, 9.566, 12.953], [5.332, 3.025, 11.496], [3.667, 1.329, 8.556], [3.058, 6.412, 9.799], [2.744, 3.464, 5.482], [8.448, 7.494, 6.708], [7.205, 7.202, 12.133], [3.942, 0.347, 12.342], [3.612, 7.319, 6.439], [2.403, 4.842, 11.91], [7.721, 10.218, 5.97], [0.664, 5.128, 5.79], [2.115, 6.365, 8.487], [6.062, 6.389, 8.177], [2.237, 5.82, 14.908], [2.249, 4.91, 6.031], [8.604, 1.15, 8.263], [9.87, 1.815, 5.806], [2.219, 2.18, 11.955], [9.966, 8.331, 12.397], [0.525, 8.594, 10.016], [9.361, 3.34, 5.469], [0.924, 1.578, 5.341], [7.606, 2.42, 8.079], [9.434, 7.773, 7.986], [8.337, 8.736, 5.668], [10.126, 7.42, 9.355], [4.711, 6.505, 7.317], [6.47, 1.009, 10.205], [7.852, 10.403, 7.583], [6.162, 1.51, 16.36], [9.651, 4.77, 6.212], [9.295, 4.494, 7.785], [0.614, 6.198, 9.055], [6.132, 10.405, 5.625], [3.072, 6.178, 5.382], [9.374, 2.766, 14.378], [4.128, 8.732, 5.852], [7.008, 7.414, 7.402], [8.808, 6.131, 5.878], [6.715, 4.896, 8.167], [2.352, 7.602, 7.448], [8.937, 7.082, 10.389], [8.712, 0.802, 5.227], [4.112, 8.519, 13.953], [2.51, 1.845, 7.538], [9.0, 0.93, 9.812], [6.939, 3.5, 14.124], [4.695, 5.352, 16.375], [8.628, 1.716, 23.7], [3.126, 7.127, 19.671], [8.377, 10.432, 19.637], [9.689, 1.762, 20.004], [1.546, 6.566, 18.633], [8.598, 3.466, 21.746], [0.037, 3.571, 11.652], [1.721, 2.043, 16.481], [0.944, 8.702, 23.773], [4.205, 7.299, 18.033], [7.042, 5.222, 19.91], [1.361, 3.71, 18.694], [4.753, 5.204, 22.23], [8.632, 8.708, 23.709], [8.596, 10.455, 21.754], [1.968, 8.806, 19.811], [5.873, 3.457, 21.933], [3.383, 1.708, 23.712], [8.601, 6.966, 21.744], [7.246, 8.682, 19.875], [0.628, 6.96, 21.944], [3.101, 3.266, 19.618], [4.142, 3.15, 17.948], [9.673, 5.236, 20.061], [3.384, 8.699, 23.7], [7.342, 6.957, 23.326], [4.533, 1.696, 20.063], [10.008, 5.212, 22.231], [7.989, 9.559, 11.287], [1.681, 0.045, 18.027], [7.337, 3.462, 23.326], [3.349, 6.938, 21.752], [8.267, 6.924, 19.624], [3.144, 0.002, 19.603], [10.008, 8.707, 22.243], [3.343, 10.461, 21.755], [3.344, 3.448, 21.746], [3.382, 5.195, 23.706], [10.009, 1.71, 22.238], [0.942, 1.71, 23.768], [0.939, 5.21, 23.764], [7.34, 10.459, 23.334], [5.795, 8.728, 18.393], [9.58, 7.056, 18.018], [0.621, 3.46, 21.947], [2.093, 10.455, 23.343], [6.193, 8.705, 23.758], [0.622, 10.457, 21.96], [8.121, 3.554, 19.675], [5.509, 5.252, 18.187], [6.188, 5.208, 23.755], [4.506, 0.066, 18.088], [8.629, 5.216, 23.697], [0.098, 5.21, 18.108], [5.753, 2.207, 13.251], [9.698, 1.71, 16.634], [4.255, 2.684, 14.32], [2.092, 6.951, 23.337], [0.5, 8.604, 18.397], [4.513, 8.764, 20.102], [4.752, 1.709, 22.236], [9.769, 8.596, 20.134], [6.19, 1.714, 23.759], [7.134, 1.738, 19.786], [3.572, 0.161, 15.506], [4.76, 8.703, 22.233], [0.424, 1.72, 18.331], [5.868, 10.458, 21.949], [9.785, 10.261, 18.248], [2.092, 3.456, 23.335], [5.874, 6.954, 21.935], [4.142, 5.204, 19.852], [3.63, 7.336, 15.723], [5.839, 0.04, 13.85], [3.283, 3.687, 15.815], [6.929, 10.483, 18.191], [10.056, 5.482, 13.724], [5.612, 8.818, 16.311], [9.169, 3.728, 17.994], [1.397, 3.581, 14.024], [8.712, 3.892, 12.671], [1.956, 1.609, 19.889], [5.808, 1.604, 18.417], [7.911, 2.936, 16.074], [5.331, 10.479, 15.722], [1.73, 8.569, 16.509], [2.005, 7.48, 11.952], [1.932, 10.388, 16.11], [6.632, 3.487, 18.025], [0.758, 0.302, 14.779], [6.747, 6.89, 18.109], [5.311, 8.842, 11.598], [0.29, 2.009, 15.184], [0.362, 4.691, 16.175]]}, "structure_after_r2SCAN": {"cell_angstrom": [10.5, 10.5, 29.0], "elements": "Si Si Si O Si O Si O O O O Si Si Si Si O O Si O Si Si O O Si O Si O O Si O O Si O Si O Si Si O Si Si Si O O O O O O O O Si O O O O Si O O O O O O O O O O O O O O O O O O Hf Hf O O O O O O O O O Hf O O O O O O O O Hf O O O Hf O Hf O O Hf O Hf Hf Hf O O O Hf O O Hf Hf O O Hf O O Hf Hf O O O Hf Hf O O Hf Hf O Hf O O O O Hf Hf O O Hf O O Dy O Dy O O O O O Dy O Ti Dy Ti O O Ti O O O O Ti O", "tags": "1011110001110111010111011010011010000100011100000101010010010000010101112111121121112221222121112212112211222222221122221121211112112121121212211111111111111111111111", "positions_angstrom": [[2.946, 6.25, 11.389], [4.583, 10.281, 6.151], [5.719, 7.277, 11.293], [7.813, 1.613, 12.229], [7.852, 0.619, 10.97], [7.437, 3.613, 10.119], [7.96, 3.932, 8.537], [3.571, 0.845, 5.394], [2.392, 4.998, 7.656], [1.478, 10.068, 11.828], [5.927, 6.885, 9.73], [8.5, 8.039, 11.62], [2.43, 1.911, 5.91], [2.576, 0.688, 11.422], [5.974, 2.56, 10.076], [2.941, 0.706, 9.852], [4.439, 0.126, 7.754], [1.405, 3.539, 12.16], [9.932, 1.533, 7.41], [0.698, 5.118, 14.469], [0.857, 8.598, 11.604], [4.503, 6.364, 11.896], [4.771, 2.489, 8.932], [4.72, 9.563, 12.862], [5.319, 3.043, 11.454], [3.667, 1.329, 8.556], [3.069, 6.445, 9.78], [2.744, 3.464, 5.482], [8.448, 7.494, 6.708], [7.169, 7.174, 12.119], [3.918, 0.352, 12.268], [3.612, 7.319, 6.439], [2.351, 4.808, 11.786], [7.721, 10.218, 5.97], [0.664, 5.128, 5.79], [2.115, 6.365, 8.487], [6.062, 6.389, 8.177], [2.157, 5.812, 14.735], [2.249, 4.91, 6.031], [8.604, 1.15, 8.263], [9.87, 1.815, 5.806], [2.152, 2.148, 11.883], [9.932, 8.315, 12.389], [0.484, 8.585, 10.011], [9.361, 3.34, 5.469], [0.924, 1.578, 5.341], [7.606, 2.42, 8.079], [9.434, 7.773, 7.986], [8.337, 8.736, 5.668], [10.113, 7.396, 9.353], [4.711, 6.505, 7.317], [6.452, 0.995, 10.18], [7.852, 10.403, 7.583], [6.112, 1.504, 16.201], [9.651, 4.77, 6.212], [9.295, 4.494, 7.785], [0.616, 6.185, 9.059], [6.132, 10.405, 5.625], [3.072, 6.178, 5.382], [9.303, 2.817, 14.228], [4.128, 8.732, 5.852], [7.008, 7.414, 7.402], [8.808, 6.131, 5.878], [6.715, 4.896, 8.167], [2.352, 7.602, 7.448], [8.926, 7.037, 10.388], [8.712, 0.802, 5.227], [4.038, 8.527, 13.844], [2.51, 1.845, 7.538], [8.986, 0.909, 9.81], [6.879, 3.52, 14.002], [4.582, 5.344, 16.21], [8.494, 1.712, 23.506], [3.013, 7.118, 19.482], [8.283, 10.42, 19.443], [9.57, 1.768, 19.797], [1.448, 6.547, 18.447], [8.464, 3.463, 21.551], [-0.028, 3.531, 11.5], [1.604, 2.033, 16.29], [0.809, 8.698, 23.579], [4.108, 7.293, 17.858], [6.923, 5.22, 19.74], [1.254, 3.702, 18.496], [4.618, 5.2, 22.036], [8.497, 8.704, 23.515], [8.461, 10.451, 21.559], [1.86, 8.8, 19.608], [5.738, 3.453, 21.739], [3.248, 1.704, 23.518], [8.467, 6.962, 21.55], [7.138, 8.667, 19.698], [0.494, 6.956, 21.75], [2.99, 3.26, 19.422], [4.028, 3.129, 17.756], [9.559, 5.226, 19.869], [3.249, 8.695, 23.506], [7.208, 6.953, 23.132], [4.415, 1.695, 19.873], [9.874, 5.208, 22.037], [7.957, 9.522, 11.262], [1.606, 0.029, 17.816], [7.202, 3.458, 23.132], [3.215, 6.934, 21.558], [8.161, 6.913, 19.428], [3.043, -0.006, 19.405], [9.874, 8.703, 22.049], [3.208, 10.457, 21.561], [3.209, 3.444, 21.552], [3.247, 5.191, 23.512], [9.874, 1.706, 22.044], [0.807, 1.706, 23.574], [0.804, 5.206, 23.57], [7.205, 10.455, 23.14], [5.703, 8.708, 18.227], [9.481, 7.047, 17.828], [0.486, 3.456, 21.753], [1.959, 10.451, 23.149], [6.058, 8.701, 23.563], [0.487, 10.453, 21.766], [8.008, 3.554, 19.484], [5.399, 5.242, 18.008], [6.053, 5.204, 23.561], [4.429, 0.064, 17.901], [8.494, 5.212, 23.503], [-0.01, 5.204, 17.913], [5.722, 2.186, 13.183], [9.594, 1.691, 16.454], [4.204, 2.65, 14.233], [1.957, 6.948, 23.143], [0.401, 8.587, 18.198], [4.395, 8.761, 19.913], [4.617, 1.705, 22.042], [9.654, 8.593, 19.936], [6.055, 1.711, 23.565], [7.02, 1.727, 19.594], [3.487, 0.156, 15.359], [4.625, 8.699, 22.039], [0.34, 1.697, 18.13], [5.733, 10.454, 21.755], [9.709, 10.255, 18.067], [1.958, 3.452, 23.14], [5.74, 6.95, 21.741], [4.023, 5.192, 19.666], [3.536, 7.314, 15.581], [5.806, 0.009, 13.761], [3.162, 3.685, 15.655], [6.847, 10.454, 18.001], [9.996, 5.492, 13.513], [5.527, 8.786, 16.159], [9.044, 3.754, 17.792], [1.315, 3.582, 13.878], [8.636, 3.919, 12.508], [1.846, 1.594, 19.682], [5.715, 1.594, 18.225], [7.836, 2.955, 15.927], [5.25, 10.456, 15.615], [1.641, 8.544, 16.33], [1.956, 7.439, 11.934], [1.835, 10.357, 15.903], [6.52, 3.488, 17.859], [0.654, 0.283, 14.577], [6.652, 6.871, 17.922], [5.281, 8.824, 11.527], [0.186, 1.988, 14.996], [0.252, 4.719, 15.987]]}, "notes_on_the_results": {"known_limit": "Where our DFT code holds a lanthanide's 4f shell in the core, it uses pslibrary's PAW files with an added f projector. That projector was set by agreement with VASP, so a repeat in VASP isn't wholly independent. "}, "run_times": ["melt and quench of 2 cells with the learned potential PET-MAD, 64 runs (166 atoms): 2,446 to 5,198 s each on 4 vCPUs (AMD EPYC, Intel Xeon).", "r²SCAN relaxation in our DFT code, 127 runs (166 atoms): 114 to 1,018 s each on 16 vCPUs (AMD EPYC, Intel Xeon).", "HSE06 single point in our DFT code, 4 runs (166 atoms): 541 to 1,932 s each on 16 vCPUs (AMD EPYC, Intel Xeon)."]}